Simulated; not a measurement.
{"formula": "AgBiCuF6", "space_group": "C2/c", "property": "magnetic ordering temperature, exchange couplings and magnons", "method": {"name": "r²SCAN+U (U = 3 eV on Cu) fit to collinear orders' energies, with a classical Monte Carlo", "program": "The DFT code and UppASD 6.0.2", "known_error": "Our tests had too few crystals with such spins to give its error."}, "notes": ["These values belong to the calculated collinear order, which may well not be the real one, and another order would have others.", "The couplings are from the energies of collinear orders, with the relaxed crystal held. 16 runs were made, in cells of up to 36 atoms. The k-meshes have 18 to 45 points.", "The Curie–Weiss temperature is much rougher than an ordering temperature, and can have the wrong sign where couplings compete.", "With the same couplings, quantum spins S would have mean-field and Curie–Weiss temperatures (S + 1)/S times as large as these classical ones.", "With a U the couplings and magnons may still be too strong. Classical spins order too low, which can hide that in the temperature.", "The values leave out spin–orbit coupling.", "The remaining notes are on the crystal's structure and ground state.", "In our tests on five chlorides and bromides, the gap in r²SCAN with a U was up to 1.5 eV too narrow. We have tested no fluoride, whose gap may be several eV too narrow.", "r²SCAN+U can choose the wrong magnetic order, or give one to a crystal that really has none.", "Where Cu is beyond divalent, the gap and the moments can be false: r²SCAN with a U gave both to LaCuO₃, whose films are paramagnetic metals (Wang et al., arXiv:2504.07369, 2025).", "With a U, an order of the d orbitals can distort a crystal far more than it really does."], "caution": "The crystal's structure or ground state is in some doubt; see the notes after the results.", "values": {"neel_temperature_K": null}, "structure": {"cell": {"a": 5.918, "b": 10.132, "c": 9.181, "beta": 91.2}, "sites": [["Ag", "4a", 0, 0, 0], ["Bi", "4e", 0, 0.3329, 0.25], ["Cu", "4e", 0, 0.6674, 0.25], ["F", "8f", 0.1391, 0.4686, 0.8663], ["F", "8f", 0.1592, 0.1957, 0.858], ["F", "8f", 0.1655, 0.1788, 0.3767]], "relaxed_in": "r²SCAN+U (U = 3 eV on Cu)", "starting_structure": "a calculated one from the Alexandria database"}, "ground_state": {"method": "r²SCAN+U", "program": "dft", "energy_above_hull_meV_per_atom": 95, "magnetic_order": "antiferromagnetic", "kind_of_order_is_decided_in_this_method": false}, "notes_on_the_results": {"notes": ["Without a U, this fit gave KCuF₃ five times its measured temperature, so with spins on Cu none of the figures below is given as a value.", "They are fitted to E = −Σ J e·e over pairs of unit vectors, so a positive J favours parallel spins. There are 7 couplings, out to 9.2 Å, which take in those of longer bonds. Of the couplings, 1 is too small to tell from none, and taken as none. The fit has no separate term for 2 bonds within that reach, the shortest at 8.15 Å, so their couplings are either missing or taken in by others. The fit misses the energies by 0.00 meV per spin, where those energies span 0.31 meV per spin. The spins are Cu 1.0 μB, by the orders' net moments.", "The chief couplings in meV, each with the first atom's number of such neighbours and how their spins lie: Cu–Cu −0.14 (2 at 5.66 Å, opposed), +0.03 (2 at 5.71 Å, opposed), 0.00 (2 at 5.76 Å, opposed), 0.00 (4 at 5.87 Å, parallel), +0.01 (2 at 5.92 Å, parallel), −0.03 (2 at 8.15 Å, opposed).", "All of one atom's couplings add up to: Cu +0.32 meV. In such a sum each counts as positive where it favours this order. In the model, parallel spins lie 0.28 meV per spin above this order, with the structure held.", "In the model this order is stable against every small turn, so no spiral, canting or other order lies lower.", "In a classical Monte Carlo (UppASD) it orders at 0.53 K, against 1.2 K in mean field. The Curie–Weiss temperature is −0.94 K for these classical spins.", "Magnons, by UppASD's linear spin-wave theory without anisotropy: their band is 0.68 meV wide, and long waves travel at 0.52 km/s in the fastest direction and 0.10 in the slowest.", "The remaining notes are on the crystal's structure and ground state.", "The crystal's relaxation began in space group P-31c with 18 atoms in the primitive cell, and didn't keep that symmetry.", "The magnetic order is undecided, since the lowest states are too close to rank with confidence.", "The gap depends on the order: in r²SCAN+U and on the same k-points, another state, with a net moment of 1.0 μB per formula unit, has a gap that is 0.05 eV narrower."]}, "run_times": {"this_property": ["r²SCAN+U single point, 2 runs (18 atoms, 45 k-points, spin-polarised): 22 to 37 s each on 4 vCPUs (AMD EPYC).", "r²SCAN+U single point, 14 runs (36 atoms, spin-polarised): from 13 s (20 k-points) to 27 s (24 k-points) on 16 vCPUs (AMD EPYC), summing to 4.8 min.", "UppASD, classical Heisenberg Monte Carlo temperature scan with the model's ground state and spin waves (2 spins and 14 couplings per cell, supercells of some thousands of spins): 17 s on 16 vCPUs (AMD EPYC).", "Together these used 85 vCPU-minutes."]}}